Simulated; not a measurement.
{"formula": "C5H3ClCuN2O2", "space_group": "Pbcm", "property": "effective masses", "method": {"name": "r²SCAN+rVV10 without spin–orbit coupling or phonons, as the bare bands' conductivity masses, averaged over each edge's carriers at 300 K", "program": "The DFT code and BoltzTraP2 26.3.1"}, "notes": ["The layers lie in the bc plane.", "A carrier's mass is the harmonic mean over directions.", "The distance to the next band is the least at one k-point, among the states within 0.1 eV of the edge.", "The moments are held in their order, which a real crystal may have lost at 300 K. Another order, even of nearly the same energy, can halve or double a heavy mass.", "Values are capped at 50 mₑ. A heavier mass is only rough, and the interpolation's noise can make it far too light.", "Coordinates of k are in the reciprocal axes of the conventional cell.", "The remaining notes are on the crystal's structure and ground state.", "r²SCAN binds monovalent Cu in oxides too weakly against divalent Cu and the metal, by about 0.1 eV for each Cu atom in our test against measurement. So it makes Cu₂O unstable against CuO and Cu, though the real one is stable. r²SCAN binds monovalent Cu in halides too weakly against divalent Cu and the metal, by 0.3 to 0.5 eV for each Cu atom in our tests against measurement. So it makes the real CuCl, CuBr and CuI unstable, and halides with less Cu too stable.", "Without a U, the gap in r²SCAN+rVV10 of a compound with moments on an open d shell can be several times too narrow.", "r²SCAN+rVV10 can choose the wrong magnetic order, or give one to a crystal that really has none."], "caution": "Some of these results are doubtful; see the notes after them.", "values": {"electron_mass_mₑ": 4.9, "electron_masses_by_direction_mₑ": {"along c": 2.0, "along b": 10, "along a": "over 50"}, "electron_mass_within_layers_mₑ": 3.3, "electron_density_of_states_mass_mₑ": 6.4, "effective_density_of_conduction_states_at_300_K_per_cm3": 4.1e+20, "conduction_bottom_at": "zone-boundary point k = (0.5, 0, 0.5)", "distance_to_the_next_conduction_band_of_its_spin_eV": 0.0, "hole_mass_mₑ": 2.8, "hole_masses_by_direction_mₑ": {"along b": 1.0, "along c": 11, "along a": "over 50"}, "hole_mass_within_layers_mₑ": 1.9, "hole_density_of_states_mass_mₑ": 4.7, "effective_density_of_valence_states_at_300_K_per_cm3": 2.5e+20, "valence_top_at": "zone-boundary point k = (0.5, 0, 0)", "distance_to_the_next_valence_band_of_its_spin_eV": 0.32}, "structure": {"cell": {"a": 6.418, "b": 9.335, "c": 10.562}, "sites": [["Cu", "4a", 0, 0, 0], ["C", "4d", 0.0931, 0.029, 0.25], ["C", "4d", 0.1173, 0.4588, 0.25], ["C", "4d", 0.4676, 0.1525, 0.25], ["C", "8e", 0.3682, 0.1188, 0.1376], ["O", "8e", 0.196, 0.0669, 0.6436], ["N", "8e", 0.1802, 0.0573, 0.139], ["H", "4d", 0.381, 0.7033, 0.25], ["H", "8e", 0.4389, 0.1395, 0.0462], ["Cl", "4c", 0.8166, 0.25, 0]], "relaxed_in": "r²SCAN+rVV10", "starting_structure": "a measured one from the Crystallography Open Database"}, "ground_state": {"method": "r²SCAN+rVV10", "program": "dft", "energy_above_hull_meV_per_atom": 200, "magnetic_order": "antiferromagnetic"}, "notes_on_the_results": {"notes": ["Electrons, whose edge lies at the zone-boundary point k = (0.5, 0, 0.5): 2.00 mₑ along c, 10.1 along b and 79 along a, with a harmonic mean of 4.91. Within the layers the mass runs from 2.00 mₑ along c to 10.1 along b, with a harmonic mean of 3.34. Their density-of-states mass, with all bands and valleys, is 6.42 mₑ. At the edge's own wavevector, the next band of its spin lies 0.15 eV higher. Among the states within 0.1 eV of the edge, that vertical distance falls to zero.", "Holes, whose edge lies at the zone-boundary point k = (0.5, 0, 0): 1.04 mₑ along b, 10.7 along c and 100 along a, with a harmonic mean of 2.82. Within the layers the mass runs from 1.04 mₑ along b to 10.7 along c, with a harmonic mean of 1.89. Their density-of-states mass, with all bands and valleys, is 4.68 mₑ. At the edge's own wavevector, the next band of its spin lies 0.43 eV lower. Among the states within 0.1 eV of the edge, that vertical distance falls to about 0.32 eV.", "HSE06 puts the conduction bottom at zone-boundary point k = (0.5, 0, 0), so the electrons' masses may differ from these.", "The gap of these bands, 0.72 eV, is well under HSE06's, 2.94, but HSE06 can overstate the gaps of such compounds, so either may be the nearer."], "on_the_method": {"known_error": "We have no test on magnets or on bands as narrow as its electrons', whose masses depend strongly on the functional, and whose real carriers often hop as small polarons."}}, "run_times": {"this_property": ["r²SCAN+rVV10 single point with band energies, 5 runs (56 atoms, 60 k-points, spin-polarised): from 55 s (bands at 30 k-points) to 3.5 min (bands at 320 k-points) on 16 vCPUs (AMD EPYC), summing to 12 min.", "BoltzTraP2, band interpolation and Boltzmann transport (56 atoms, 8 bands, 468 irreducible k-points): 3 s on 4 vCPUs (AMD EPYC).", "Together these used 3.2 vCPU-hours."]}}